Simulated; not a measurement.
{"formula": "C10H9ClN4OS", "space_group": "P-1", "property": "band gap", "method": {"name": "HSE06, without phonons or spin–orbit coupling, but for the values that name the coupling", "program": "dft", "known_error": ""}, "notes": ["Coordinates of k are in the reciprocal axes of the conventional cell."], "structure": {"cell": {"a": 6.751, "b": 7.017, "c": 11.895, "alpha": 83.33, "beta": 85.84, "gamma": 74.82}, "sites": [["C", "2i", 0.0138, 0.2019, 0.1065], ["C", "2i", 0.042, 0.3145, 0.7831], ["C", "2i", 0.0504, 0.8567, 0.1768], ["C", "2i", 0.0655, 0.2718, 0.5735], ["C", "2i", 0.0727, 0.9537, 0.8539], ["C", "2i", 0.1649, 0.2918, 0.6737], ["C", "2i", 0.2265, 0.1659, 0.0982], ["C", "2i", 0.2628, 0.8255, 0.168], ["C", "2i", 0.3522, 0.9792, 0.1289], ["C", "2i", 0.3962, 0.2508, 0.4721], ["H", "2i", 0.0295, 0.8036, 0.6021], ["H", "2i", 0.0814, 0.5493, 0.228], ["H", "2i", 0.0825, 0.6519, 0.9184], ["H", "2i", 0.1434, 0.3341, 0.8459], ["H", "2i", 0.2048, 0.1534, 0.3269], ["H", "2i", 0.2387, 0.9251, 0.8479], ["H", "2i", 0.3611, 0.68, 0.1928], ["H", "2i", 0.3867, 0.719, 0.4253], ["H", "2i", 0.5175, 0.9532, 0.1224], ["O", "2i", 0.1169, 0.7252, 0.4314], ["N", "2i", 0.1009, 0.2427, 0.3771], ["N", "2i", 0.1926, 0.2492, 0.4764], ["N", "2i", 0.3561, 0.2968, 0.6709], ["N", "2i", 0.4632, 0.2779, 0.5726], ["S", "2i", 0.453, 0.7778, 0.6449], ["Cl", "2i", 0.3388, 0.3589, 0.0495]], "relaxed_in": "r²SCAN+rVV10", "starting_structure": "a measured one from the Crystallography Open Database"}, "values": {"band_gap_eV": 3.74, "gap_type": "indirect, but nearly direct", "valence_top_at": "zone-boundary point k = (0.5, 0, 0.5)", "conduction_bottom_at": "zone-boundary point k = (0.5, 0.5, 0)", "least_direct_gap_eV": 3.76, "least_direct_gap_at": "zone-boundary point k = (0.5, 0.5, 0.5)", "band_gap_with_spin_orbit_eV": 3.74}, "ground_state": {"method": "r²SCAN+rVV10", "program": "dft", "energy_above_hull_meV_per_atom": 299, "band_gap_eV": 2.92, "magnetic_order": "none"}, "notes_on_the_results": {"notes": ["Spin–orbit coupling doesn't change the gap in r²SCAN on this structure, and so is taken not to change HSE06's.", "The remaining notes are on the crystal's structure and ground state.", "Its volume ends 6% smaller than in the measured structure from which it began. The calculation leaves out thermal and zero-point expansion."]}, "run_times": {"this_property": ["HSE06 single point with band energies (52 atoms, 18 k-points, bands at 8 k-points): 34 s on 32 vCPUs (AMD EPYC).", "r²SCAN single point, 2 runs (52 atoms): 7 s (18 k-points) and 18 s (90 k-points) on 16 vCPUs (AMD EPYC).", "r²SCAN single point with band energies, 2 runs (52 atoms, 18 k-points): 19 s (bands at 61 k-points) and 26 s (bands at 104 k-points) on 16 vCPUs (AMD EPYC).", "r²SCAN+SOC single point with band energies (52 atoms, 18 k-points, with a search for the band edges over many further k-points): 27 s on 16 vCPUs (AMD EPYC).", "Together these used 44 vCPU-minutes.", "Of these, the runs added for a study of the band edges with spin–orbit coupling (methods run: r²SCAN, r²SCAN+SOC) used 26 vCPU-minutes.", "A calculation may also rest on runs that weren't added for it."]}}